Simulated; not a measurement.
{"material": "Rh(001) on SiC(10−10) (4H structure)", "family": "metal films on ceramics with which they would react", "design": {"metal": "Rh(001)", "substrate": "4H-SiC(10-10)"}, "interface": "Rh(001) on SiC(10−10) (4H structure)", "metal_structure": "fcc", "model": "A clean film on a clean face, at 0 K. It is strained to a common cell with at least six of its atoms to a layer, and never to a smaller one or a multiple of that, even where the two lattices match, so it usually meets the face at many different sites. The work of adhesion is the work to part them, or twice the metal's surface energy if that is less. The contact angle follows from it by the Young–Dupré equation.", "method": "r²SCAN+rVV10 with PAW at 450 eV, in the DFT code. The learned potential PET-MAD searched for the face's reconstruction and the film's placing, and DFT relaxed the lowest that it found, with the ceramic's lower half held and the film's outer layers rigid. There is no dipole correction. Each material's crystal and surface energy, and an insulator's band edges, were calculated once beforehand, and aren't among this design's timed runs.", "check_against_measurements": {"summary": "This method failed its check. On 45 pairs that would react, changes in the work of adhesion were 1.3 J/m² from those of liquid drops, mostly read at second hand, where 0.45 was allowed and predicting none gives 0.94. Under half of the large changes had the right sign. The drops' works were divided by 0.78, for temperature. A real drop lies on the products of its reaction, while this film lies on the unreacted crystal. The angle was not scored, and the height and any barrier are unchecked.", "properties": {}}, "work_of_adhesion_J_per_m2": 4.02, "work_to_part_J_per_m2": 4.02, "work_to_part_before_sides_relax_J_per_m2": 4.95, "work_to_part_by_PET_MAD_J_per_m2": 3.61, "contact_angle_degrees": 72, "metal_surface_energy_J_per_m2": 3.08, "ceramic_surface_energy_mean_of_both_faces_J_per_m2": 3.38, "first_layer_above_highest_ceramic_atom_angstrom": 1.59, "first_layer_to_nearest_ceramic_atom": {"Rh–Si": {"least_angstrom": 2.3, "mean_angstrom": 2.63}, "Rh–C": {"least_angstrom": 2.01, "mean_angstrom": 2.5}}, "in_the_top_angstrom_of_a_cell_of_the_bare_face": "3 C and 3 Si", "area_angstrom2": 92.9, "film_principal_strains": [0.0423, -0.0449], "angle_as_laid_between_film_shortest_in_plane_bond_and_face_shortest_repeat_degrees": 36.0, "k_mesh": [3, 3, 1], "electron_barrier_with_HSE06_edges_eV": 1.85, "ceramic_HSE06_gap_on_its_mesh_eV": 3.14, "barrier_range_over_the_middle_atoms_eV": 0.79, "barrier_definition": "The bulk's HSE06 conduction edge, lined up on the electrostatic potential at the slab's middle atoms, less the slab's r²SCAN+rVV10 Fermi level. The range is the span of those atoms' line-ups. That span is between single sites of a thin, relaxed slab, and isn't the mean's error. In 173 test designs the innermost atoms alone moved the mean by at most about 0.25 eV.", "bulk_HSE06_and_r2SCAN_edges_seconds_on_16_CPUs": 20, "crystals": ["SiC is indexed in P63mc, with a = 3.075 Å, c = 10.067 Å, as DFT relaxed it. It started from the Materials Project's entry mp-11714, which PET-MAD relaxed first."], "structure_relaxed_by_PET_MAD": {"cell_angstrom": [[9.224, 0.0, 0.0], [0.0, 10.067, 0.0], [0.0, 0.0, 27.904]], "elements": ["Si", "Si", "Si", "C", "C", "C", "Si", "Si", "Si", "Si", "Si", "Si", "C", "C", "C", "C", "C", "C", "Si", "Si", "Si", "C", "C", "C", "Si", "Si", "Si", "C", "C", "C", "Si", "Si", "Si", "Si", "Si", "Si", "C", "C", "C", "C", "C", "C", "Si", "Si", "Si", "C", "C", "C", "Si", "Si", "Si", "C", "C", "C", "Si", "Si", "Si", "Si", "Si", "Si", "C", "C", "C", "C", "C", "C", "Si", "Si", "Si", "C", "C", "C", "Si", "Si", "Si", "C", "C", "C", "Si", "Si", "Si", "Si", "Si", "Si", "C", "C", "C", "C", "C", "C", "Si", "Si", "Si", "C", "C", "C", "Rh", "Rh", "Rh", "Rh", "Rh", "Rh", "Rh", "Rh", "Rh", "Rh", "Rh", "Rh", "Rh", "Rh", "Rh", "Rh", "Rh", "Rh", "Rh", "Rh", "Rh", "Rh", "Rh", "Rh", "Rh", "Rh", "Rh", "Rh", "Rh", "Rh", "Rh", "Rh", "Rh", "Rh", "Rh", "Rh", "Rh", "Rh", "Rh", "Rh", "Rh", "Rh", "Rh", "Rh", "Rh", "Rh", "Rh", "Rh", "Rh", "Rh", "Rh", "Rh"], "positions_angstrom": [[1.537, 7.661, 5.551], [4.612, 7.661, 5.551], [7.687, 7.661, 5.551], [1.537, 9.376, 5.5], [4.612, 9.376, 5.5], [7.687, 9.376, 5.5], [9.224, 0.084, 6.136], [3.075, 0.084, 6.136], [6.149, 0.084, 6.136], [0.0, 4.964, 6.415], [3.075, 4.964, 6.415], [6.15, 4.964, 6.415], [0.0, 1.916, 6.32], [3.075, 1.916, 6.32], [6.15, 1.916, 6.32], [0.0, 6.797, 6.117], [3.075, 6.797, 6.117], [6.15, 6.797, 6.117], [1.538, 2.467, 7.105], [4.612, 2.467, 7.105], [7.687, 2.467, 7.105], [1.538, 4.372, 7.177], [4.612, 4.372, 7.177], [7.687, 4.372, 7.177], [0.0, 7.592, 8.034], [3.075, 7.592, 8.034], [6.149, 7.592, 8.034], [0.0, 9.459, 8.021], [3.075, 9.459, 8.021], [6.149, 9.459, 8.021], [1.537, 0.012, 8.9], [4.612, 0.012, 8.9], [7.687, 0.012, 8.9], [1.537, 5.043, 8.969], [4.612, 5.043, 8.969], [7.687, 5.043, 8.969], [1.537, 1.894, 8.959], [4.612, 1.894, 8.959], [7.687, 1.894, 8.959], [1.537, 6.922, 8.884], [4.612, 6.922, 8.884], [7.687, 6.922, 8.884], [0.0, 2.517, 9.816], [3.075, 2.517, 9.816], [6.149, 2.517, 9.816], [0.0, 4.41, 9.816], [3.075, 4.41, 9.816], [6.149, 4.41, 9.816], [1.535, 7.577, 10.736], [4.612, 7.575, 10.731], [7.682, 7.575, 10.736], [1.54, 9.454, 10.716], [4.617, 9.45, 10.706], [7.69, 9.453, 10.714], [9.227, -0.004, 11.621], [3.085, -0.002, 11.608], [6.151, -0.006, 11.612], [-0.002, 5.059, 11.59], [3.073, 5.053, 11.592], [6.147, 5.052, 11.596], [0.002, 1.885, 11.572], [3.092, 1.89, 11.595], [6.139, 1.888, 11.593], [-0.006, 6.942, 11.628], [3.078, 6.934, 11.623], [6.139, 6.932, 11.632], [1.537, 2.532, 12.405], [4.62, 2.525, 12.475], [7.686, 2.531, 12.411], [1.539, 4.421, 12.429], [4.602, 4.424, 12.456], [7.688, 4.419, 12.42], [3.071, 7.561, 13.473], [6.15, 7.552, 13.494], [-0.02, 7.559, 13.492], [3.092, 9.43, 13.398], [6.165, 9.422, 13.402], [9.233, 9.434, 13.451], [1.57, 10.044, 14.347], [4.63, 9.962, 14.38], [7.677, 10.059, 14.353], [1.535, 5.088, 14.21], [4.634, 5.06, 14.241], [7.691, 5.06, 14.208], [1.545, 1.858, 14.143], [4.633, 1.808, 14.264], [7.713, 1.852, 14.135], [1.527, 6.929, 14.298], [4.594, 6.953, 14.408], [7.669, 6.901, 14.332], [9.228, 2.536, 14.956], [3.038, 2.543, 14.948], [6.237, 2.488, 15.072], [9.229, 4.378, 14.932], [3.061, 4.44, 15.026], [6.165, 4.327, 14.901], [7.407, 17.015, 16.462], [9.028, 19.166, 16.546], [6.757, 10.381, 16.611], [7.967, 12.858, 16.957], [9.374, 15.132, 16.83], [10.779, 17.28, 16.373], [11.887, 19.645, 16.445], [10.166, 11.463, 16.808], [11.66, 13.699, 16.891], [13.041, 16.042, 16.475], [5.009, 18.44, 16.22], [13.705, 11.703, 16.539], [5.95, 14.504, 16.88], [5.582, 16.452, 18.522], [6.998, 18.674, 18.537], [4.814, 10.046, 18.514], [6.147, 12.397, 18.622], [7.679, 14.853, 18.696], [9.11, 17.17, 18.527], [10.536, 19.473, 18.666], [8.386, 10.926, 18.627], [9.852, 13.288, 18.691], [11.26, 15.676, 18.592], [12.632, 17.896, 18.476], [12.004, 11.716, 18.642], [13.382, 14.093, 18.689], [7.331, 16.765, 20.51], [8.75, 19.088, 20.51], [6.622, 10.57, 20.51], [8.041, 12.894, 20.51], [9.46, 15.216, 20.51], [10.879, 17.54, 20.51], [12.298, 19.863, 20.51], [10.169, 11.345, 20.51], [11.588, 13.668, 20.51], [13.008, 15.991, 20.51], [5.202, 18.314, 20.51], [13.717, 12.119, 20.51], [5.912, 14.442, 20.51], [5.557, 16.378, 22.404], [6.976, 18.701, 22.404], [4.848, 10.183, 22.404], [6.267, 12.506, 22.404], [7.686, 14.829, 22.404], [9.105, 17.152, 22.404], [10.524, 19.476, 22.404], [8.396, 10.958, 22.404], [9.815, 13.281, 22.404], [11.234, 15.604, 22.404], [12.653, 17.927, 22.404], [11.943, 11.732, 22.404], [13.362, 14.055, 22.404]]}, "structure_relaxed_by_DFT": {"cell_angstrom": [[9.224, 0.0, 0.0], [0.0, 10.067, 0.0], [0.0, 0.0, 27.904]], "elements": ["Si", "Si", "Si", "C", "C", "C", "Si", "Si", "Si", "Si", "Si", "Si", "C", "C", "C", "C", "C", "C", "Si", "Si", "Si", "C", "C", "C", "Si", "Si", "Si", "C", "C", "C", "Si", "Si", "Si", "Si", "Si", "Si", "C", "C", "C", "C", "C", "C", "Si", "Si", "Si", "C", "C", "C", "Si", "Si", "Si", "C", "C", "C", "Si", "Si", "Si", "Si", "Si", "Si", "C", "C", "C", "C", "C", "C", "Si", "Si", "Si", "C", "C", "C", "Si", "Si", "Si", "C", "C", "C", "Si", "Si", "Si", "Si", "Si", "Si", "C", "C", "C", "C", "C", "C", "Si", "Si", "Si", "C", "C", "C", "Rh", "Rh", "Rh", "Rh", "Rh", "Rh", "Rh", "Rh", "Rh", "Rh", "Rh", "Rh", "Rh", "Rh", "Rh", "Rh", "Rh", "Rh", "Rh", "Rh", "Rh", "Rh", "Rh", "Rh", "Rh", "Rh", "Rh", "Rh", "Rh", "Rh", "Rh", "Rh", "Rh", "Rh", "Rh", "Rh", "Rh", "Rh", "Rh", "Rh", "Rh", "Rh", "Rh", "Rh", "Rh", "Rh", "Rh", "Rh", "Rh", "Rh", "Rh", "Rh"], "positions_angstrom": [[1.537, 7.661, 5.551], [4.612, 7.661, 5.551], [7.687, 7.661, 5.551], [1.537, 9.376, 5.5], [4.612, 9.376, 5.5], [7.687, 9.376, 5.5], [9.224, 0.084, 6.136], [3.075, 0.084, 6.136], [6.149, 0.084, 6.136], [0.0, 4.964, 6.415], [3.075, 4.964, 6.415], [6.15, 4.964, 6.415], [0.0, 1.916, 6.32], [3.075, 1.916, 6.32], [6.15, 1.916, 6.32], [0.0, 6.797, 6.117], [3.075, 6.797, 6.117], [6.15, 6.797, 6.117], [1.538, 2.467, 7.105], [4.612, 2.467, 7.105], [7.687, 2.467, 7.105], [1.538, 4.372, 7.177], [4.612, 4.372, 7.177], [7.687, 4.372, 7.177], [0.0, 7.592, 8.034], [3.075, 7.592, 8.034], [6.149, 7.592, 8.034], [0.0, 9.459, 8.021], [3.075, 9.459, 8.021], [6.149, 9.459, 8.021], [1.537, 0.012, 8.9], [4.612, 0.012, 8.9], [7.687, 0.012, 8.9], [1.537, 5.043, 8.969], [4.612, 5.043, 8.969], [7.687, 5.043, 8.969], [1.537, 1.894, 8.959], [4.612, 1.894, 8.959], [7.687, 1.894, 8.959], [1.537, 6.922, 8.884], [4.612, 6.922, 8.884], [7.687, 6.922, 8.884], [0.0, 2.517, 9.816], [3.075, 2.517, 9.816], [6.149, 2.517, 9.816], [0.0, 4.41, 9.816], [3.075, 4.41, 9.816], [6.149, 4.41, 9.816], [1.536, 7.576, 10.726], [4.612, 7.575, 10.718], [7.687, 7.575, 10.722], [1.543, 9.454, 10.714], [4.62, 9.452, 10.706], [7.695, 9.454, 10.716], [9.234, -0.004, 11.628], [3.087, 0.0, 11.606], [6.155, -0.001, 11.612], [-0.003, 5.062, 11.582], [3.07, 5.056, 11.586], [6.143, 5.054, 11.588], [0.0, 1.883, 11.57], [3.092, 1.891, 11.598], [6.135, 1.89, 11.597], [-0.004, 6.941, 11.615], [3.075, 6.933, 11.604], [6.147, 6.93, 11.594], [1.533, 2.532, 12.394], [4.618, 2.53, 12.481], [7.686, 2.528, 12.407], [1.535, 4.421, 12.424], [4.597, 4.427, 12.458], [7.684, 4.41, 12.402], [3.076, 7.568, 13.443], [6.16, 7.556, 13.433], [-0.006, 7.562, 13.478], [3.1, 9.43, 13.386], [6.18, 9.428, 13.394], [9.256, 9.437, 13.455], [1.603, 10.043, 14.359], [4.638, 9.933, 14.38], [7.694, 10.044, 14.356], [1.528, 5.101, 14.2], [4.617, 5.099, 14.246], [7.683, 5.054, 14.179], [1.561, 1.851, 14.129], [4.635, 1.786, 14.292], [7.72, 1.837, 14.13], [1.538, 6.94, 14.302], [4.622, 6.971, 14.315], [7.667, 6.889, 14.289], [9.238, 2.53, 14.933], [3.042, 2.573, 14.904], [6.237, 2.492, 15.044], [9.219, 4.365, 14.908], [3.04, 4.44, 15.031], [6.147, 4.324, 14.869], [7.286, 16.878, 16.421], [8.683, 19.063, 16.612], [6.533, 10.398, 16.636], [7.907, 12.8, 16.913], [9.311, 15.127, 16.812], [10.732, 17.453, 16.396], [12.096, 19.738, 16.566], [10.057, 11.275, 16.728], [11.481, 13.604, 16.843], [12.866, 15.909, 16.645], [4.982, 18.196, 16.18], [13.66, 11.893, 16.603], [5.867, 14.423, 16.855], [5.478, 16.358, 18.51], [6.86, 18.592, 18.49], [4.718, 10.014, 18.516], [6.101, 12.347, 18.622], [7.588, 14.78, 18.644], [8.997, 17.106, 18.497], [10.435, 19.35, 18.558], [8.291, 10.815, 18.57], [9.74, 13.212, 18.646], [11.138, 15.599, 18.598], [12.553, 17.832, 18.468], [11.87, 11.61, 18.583], [13.266, 13.998, 18.612], [7.23, 16.68, 20.469], [8.649, 19.003, 20.469], [6.52, 10.485, 20.469], [7.939, 12.808, 20.469], [9.358, 15.132, 20.469], [10.778, 17.455, 20.469], [12.197, 19.778, 20.469], [10.068, 11.26, 20.469], [11.487, 13.583, 20.469], [12.906, 15.906, 20.469], [5.101, 18.229, 20.469], [13.616, 12.034, 20.469], [5.811, 14.357, 20.469], [5.456, 16.293, 22.363], [6.875, 18.616, 22.363], [4.746, 10.098, 22.363], [6.166, 12.421, 22.363], [7.585, 14.744, 22.363], [9.004, 17.067, 22.363], [10.423, 19.39, 22.363], [8.294, 10.873, 22.363], [9.713, 13.196, 22.363], [11.132, 15.519, 22.363], [12.552, 17.842, 22.363], [11.842, 11.647, 22.363], [13.261, 13.97, 22.363]]}, "notes_on_the_results": {"warnings": ["By PET-MAD's energies of known phases, these two would react, by 0.41 eV an atom. This is their contact before any new phase has grown."]}, "run_times": ["search of a film's placings with PET-MAD (148 atoms): 139 s on 16 vCPUs (AMD EPYC).", "r²SCAN+rVV10 relaxation of a slab, 5 runs (52 to 148 atoms): 32 to 1,840 s each on 16 vCPUs (AMD EPYC, Intel Xeon).", "r²SCAN+rVV10 levels of a slab (148 atoms): 85 s on 16 vCPUs (AMD EPYC)."]}